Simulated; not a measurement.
{"formula": "WCo2Rh", "space_group": "Ama2", "property": "a calculation that gave no result", "of": {"calculation": "magnetocrystalline anisotropy", "settings": {"functional": "r2SCAN", "self-consistent": false}}, "method": {"name": "magnetocrystalline anisotropy, for the crystal as relaxed in r²SCAN", "program": "dft"}, "notes": ["The remaining notes are on the crystal's structure and ground state.", "r²SCAN puts the magnetic metals Cr, Fe and Co too low in energy beside many of their compounds, so one that has been made can seem unstable, most of all where that element is among its competing phases.", "r²SCAN can give a metal moments that are too large, or that the real one lacks, and can choose the wrong order."], "caution": "The crystal's structure or ground state is in some doubt; see the notes after the results.", "structure": {"cell": {"a": 4.228, "b": 9.111, "c": 5.203}, "sites": [["W", "4b", 0.25, 0.1684, 0], ["Co", "4b", 0.25, 0.1638, 0.4872], ["Co", "4b", 0.25, 0.4172, 0.7452], ["Rh", "4b", 0.25, 0.4138, 0.2371]], "relaxed_in": "r²SCAN", "starting_structure": "a calculated one from the Open Quantum Materials Database"}, "ground_state": {"method": "r²SCAN", "program": "dft", "energy_above_hull_meV_per_atom": 95, "magnetic_order": "antiferromagnetic"}, "notes_on_the_results": {"notes": ["The anisotropy is not settled, since the spins' response to spin–orbit coupling comes out unstable. An unstable response may be the method's fault, or the calculated collinear order may be no minimum.", "The remaining notes are on the crystal's structure and ground state.", "In its magnetic order, a distortion strains the crystal by up to 0.3%, which is averaged out in the structure that is given."]}, "run_times": {"this_calculation": ["r²SCAN single point with force-theorem magnetic anisotropy, stopped by an error, 3 runs (16 atoms, 192 k-points, spin-polarised): 6.2 to 8.7 min each on 16 vCPUs (Intel Xeon), summing to 22 min."]}}